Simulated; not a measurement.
{"formula": "YVO4", "space_group": "I4_1/amd", "property": "the phonon spectrum, its stability, and the vibrational entropy and zero-point energy", "method": {"name": "harmonic phonons, starting from the crystal as relaxed in r²SCAN", "program": "dft", "settings": {"functional": "PBEsol"}, "run_in": "PBEsol", "as_run": ["The crystal was first relaxed again in that method, from 13.31 to 13.14 Å³ per atom.", "The LO–TO splitting is from Born charges and ε∞ found by perturbation theory with PBEsol."], "by_quantity": ["standard entropy: PBEsol, harmonic, at 298 K, on the crystal relaxed again in that", "heat capacity: PBEsol, harmonic, at constant volume, at 298 K, on the crystal relaxed again in that", "highest phonon at Γ without LO–TO splitting: PBEsol, harmonic, on the crystal relaxed again in that"], "in_general": "Force constants come from frozen waves, after relaxing the crystal again if the functional is another, and the LO–TO splitting from Born charges. Anharmonicity is left out, so a structure that heat keeps stable can have imaginary modes. Soft modes depend strongly on the cell, and therefore on the functional. Nine in ten simple crystals' entropies lie within 6% of measured ones (76 tests; CRC Handbook; Robie and Hemingway, 1995). The DFT code gives the forces and Born charges. Our own scripts find the force constants and frequencies at the calculated wavevectors. phonopy interpolates between them, and the scripts sum over its modes."}, "notes": ["Dispersion: every mode's frequency in cm⁻¹ along three lines from Γ, in the reciprocal axes of the conventional cell, up to the wave that doubles the primitive cell. A point with * is interpolated. At ζ = 0 the modes have the field of a long wave along that line."], "values": {"has_no_imaginary_phonon_by_PBEsol": true, "lowest_optical_phonon_at_Γ_(negative_if_imaginary)_by_PBEsol_in_cm⁻¹": 89, "highest_phonon_at_Γ_without_the_LO_shift_by_PBEsol_in_cm⁻¹": 900, "lowest_phonon_among_the_waves_that_double_the_cell_(negative_if_imaginary)_by_PBEsol_in_cm⁻¹": 59, "most_imaginary_phonon_(negative_or_0_if_there_is_none)_by_PBEsol_in_cm⁻¹": 0, "top_of_the_phonon_spectrum_by_PBEsol_in_cm⁻¹": 956, "mean_phonon_frequency_by_PBEsol_in_cm⁻¹": 384, "ratio_of_the_lowest_phonon_gap's_upper_edge_to_its_lower_(1_if_there_is_no_gap)_by_PBEsol": 1.55, "zero-point_energy_by_PBEsol_in_meV_per_atom": 71.3, "vibrational_entropy_at_298_K_by_PBEsol_in_J/(K·mol_of_atoms)": 19.6, "harmonic_heat_capacity_at_298_K_by_PBEsol_in_J/(K·mol_of_atoms)": 18.6}, "structure": {"origin_choice": 2, "cell": {"a": 7.129, "c": 6.284}, "sites": [["Y", "4a", 0, 0.75, 0.125], ["V", "4b", 0, 0.25, 0.375], ["O", "16h", 0, 0.066, 0.2014]], "relaxed_in": "r²SCAN", "starting_structure": "a measured one from the Crystallography Open Database"}, "notes_on_the_results": {"notes": ["Harmonic phonons with PBEsol, by frozen waves at 4 distinct wavevectors, interpolated by phonopy from a superlattice that is at least 11 Å across. The crystal was first relaxed again in that method, from 13.31 to 13.14 Å³ per atom. The calculation is without spin, as the crystal had no moments in r²SCAN. The LO–TO splitting is from Born charges and ε∞ found by perturbation theory with PBEsol.", "Structure in PBEsol: {\"group\": \"I4_1/amd\", \"origin\": 2, \"cell\": {\"a\": 7.109, \"c\": 6.239}, \"sites\": [[\"Y\", \"4a\", 0, 0.75, 0.125], [\"V\", \"4b\", 0, 0.25, 0.375], [\"O\", \"16h\", 0, 0.0654, 0.2002]]} Neighbours: Y has 8 O (4 at 2.29 and 4 at 2.42 Å) [distorted YO₈ triangular dodecahedron]. V has 4 O at 1.71 Å [VO₄ tetrahedron, angles 101 to 114°]. O has 1 V at 1.71 Å and 2 Y at 2.29 and 2.42 Å. The shortest Y–V distance is 3.12 Å, Y–Y 3.88 Å and V–V 3.88 Å.", "Stability: no mode is imaginary at the wavevectors that were calculated, and the interpolation finds none between them, though it can miss a weak instability to a uniform strain.", "At Γ the optical modes are at 89, 134 (×2), 157, 163 (×2), 170, 191 (×2), 232, 254 (×2), 257 (×2), 259, 262, 302 (×2), 337, 372, 376 (×2), 443, 444, 475, 788 (×2), 816, 824, 841 (×2), 884 and 900 cm⁻¹. That is without the field of a longitudinal wave, with which the highest is 952 cm⁻¹. The whole spectrum's top is 956 cm⁻¹.", "On the zone's boundary, where a wave doubles the cell, the lowest mode at each point is 59 cm⁻¹ at q = (0, 0, 1), 86 cm⁻¹ at q = (1/2, 0, 1/2) and 94 cm⁻¹ at q = (1/2, 1/2, 0). The softest has 47% of its kinetic energy on Y, 27% on O and 26% on V, and moves the atoms mostly perpendicular to c. Here q is in the reciprocal axes of the conventional cell.", "Branches, with each element's share of their kinetic energy: 28 from 0 to 506 cm⁻¹ (64% O, 21% Y, 15% V); 8 from 782 to 956 cm⁻¹ (77% O, 23% V). The gap between them is 276 cm⁻¹ wide, and the frequency of its upper edge is 1.55 times that of its lower edge.", "The mean frequency is 384 cm⁻¹. By element it is 180 for Y, 424 for V and 424 for O. At 298 K the root-mean-square displacement along one axis, averaged over all directions, is 0.070 Å for Y, 0.068 Å for V and 0.098 Å for O.", "The zero-point energy is 71.3 meV per atom, and the vibrational free energy, with it, is 44 meV per atom at 298 K, −42 at 600 K and −210 at 1000 K. At 298 K the entropy is 19.6 and the heat capacity at constant volume 18.6 J/(K·mol of atoms), which is 74% of 3R. These leave out anharmonicity and thermal expansion.", "Along (ζ, 0, 0), ζ = 0: 0 (×3), 89, 134 (×2), 157, 163 (×2), 170, 191, 214, 232, 254 (×2), 257, 259, 262, 300, 302, 307, 337, 372, 376 (×2), 443, 444, 475, 788, 816, 824, 841 (×2), 884, 900, 927; ζ = 1/2*: 53, 72, 121, 127, 144, 148, 165, 167, 171, 173, 185, 219, 226, 241, 254, 256, 257, 267, 273, 295, 314, 328, 335, 372, 394, 428, 451, 481, 787, 810, 827, 848, 868, 884, 891, 920; ζ = 1: 59 (×2), 123 (×2), 148 (×2), 170 (×2), 175 (×2), 187 (×2), 247 (×2), 263 (×2), 267 (×2), 282 (×2), 286 (×2), 362 (×2), 401 (×2), 475 (×2), 782 (×2), 852 (×2), 884 (×2), 896 (×2).", "Along (ζ, ζ, 0), ζ = 0: as above; ζ = 1/4*: 49, 76, 100, 109, 139, 140, 158, 166, 168, 171, 199, 215, 233, 235, 250, 250, 266, 273, 288, 305, 307, 324, 360 (×2), 389, 439, 446, 473, 793, 815, 824, 841, 858, 888, 893, 924; ζ = 1/2: 94 (×2), 136 (×2), 164 (×2), 164 (×2), 170 (×2), 200 (×2), 228 (×2), 251 (×2), 260 (×2), 296 (×2), 328 (×2), 330 (×2), 419 (×2), 460 (×2), 807 (×2), 832 (×2), 880 (×2), 906 (×2).", "Along (0, 0, ζ), ζ = 0: 0 (×3), 89, 134 (×2), 157, 163 (×2), 170, 191 (×2), 254 (×2), 257 (×2), 259, 262, 302 (×2), 337, 351, 372, 376 (×2), 444, 446, 475, 788 (×2), 824, 841 (×2), 884, 900, 952; ζ = 1/2*: 72 (×2), 99 (×2), 108, 136 (×2), 180, 193, 197, 223 (×2), 226, 263 (×2), 269, 278, 285 (×2), 310 (×2), 313, 335 (×2), 379, 408, 448, 505, 796 (×2), 808, 833 (×2), 887, 891, 953; ζ = 1: 59 (×2), 123 (×2), 148 (×2), 170 (×2), 175 (×2), 187 (×2), 247 (×2), 263 (×2), 267 (×2), 282 (×2), 286 (×2), 362 (×2), 401 (×2), 475 (×2), 782 (×2), 852 (×2), 884 (×2), 896 (×2)."]}, "run_times": {"this_calculation": ["PBEsol single point, 30 runs: from 2 s (12 atoms, 128 k-points) to 49 s (24 atoms, 64 k-points) on 4 vCPUs, summing to 12 min.", "PBEsol relaxation (12 atoms, 4×4×4 k-mesh, 7 steps): 24 s on 4 vCPUs (Intel Xeon).", "PBEsol single point with band energies, 2 runs (12 atoms, 4×4×4 k-mesh): 5 s (bands at 9 k-points) and 11 s (bands at 60 k-points) on 4 vCPUs (Intel Xeon).", "PBEsol DFPT permittivity and Born charges with their ground state (12 atoms, 5×5×5 k-mesh, 6×6×6 k-mesh for the field's response in a reduced basis): 65 s on 4 vCPUs (AMD EPYC).", "phonopy, phonon spectrum and thermal properties from given force constants (12 atoms): 14 s on 4 vCPUs (Intel Xeon).", "phonopy, phonon dispersion from given force constants (12 atoms): 2 s on 4 vCPUs (Intel Xeon).", "Together these used 54 vCPU-minutes."]}}